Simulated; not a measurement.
{"formula": "FePS", "space_group": "P2_1/c", "property": "large polarons", "method": {"name": "r²SCAN, by Fröhlich's model and Feynman's solution of it, from the band masses, the Born charges and the vibrations at Γ", "program": "dft", "known_error": "In our tests on six simple semiconductors and halides, the electrons' coupling lay within 20% of the value that follows from measurements in five (listed by Devreese, arXiv:cond-mat/0004497) and was half of it in CuCl (whose measured phonon we took from memory), and holes, edges of d or f bands and compounds of Pb, Bi or Po weren't tested."}, "notes": ["Masses are in electron masses, at the polar phonons' energy from each band edge, and α is the Fröhlich coupling. The model leaves out short-range forces, which can trap a carrier whatever its α.", "Here k is in the reciprocal vectors of the cell that is given."], "caution": "Some of these results are doubtful; see the notes after them.", "values": {"electron_frohlich_coupling": 0.359, "electron_polaron_binding_meV": 21, "electron_polaron_mass_m_e": 2.1, "hole_frohlich_coupling": null, "hole_polaron_binding_meV": null, "hole_polaron_mass_m_e": null, "mean_longitudinal_polar_phonon_meV": 57}, "structure": {"cell": {"a": 5.5, "b": 5.489, "c": 5.544, "beta": 111.11}, "sites": [["Fe", "4e", 0.2235, 0.0008, 0.2075], ["P", "4e", 0.3524, 0.6264, 0.1266], ["S", "4e", 0.1596, 0.1255, 0.8162]], "relaxed_in": "r²SCAN", "starting_structure": "a calculated one from the Materials Project"}, "ground_state": {"method": "r²SCAN", "program": "dft", "energy_above_hull_meV_per_atom": 37, "magnetic_order": "none"}, "notes_on_the_results": {"notes": ["ε∞ is 19.39 and ε₀ is 28.2, and 1/ε∞ − 1/ε₀, as a mean over directions, is 0.0160. The longitudinal polar modes that screen most lie between 49 and 62 meV.", "Electrons, at Γ: the conductivity mass is 1.9, and α uses ⟨√m⟩² = 2.1. Summed over the polar modes, α is 0.36, and with a mean phonon of 57 meV the length √(ħ/2mω) is 5.6 Å. That is only a few atomic spacings, so the model's values are rough. The polaron is bound by 20.5 meV, and its mass is 2.1. With the band's anisotropy, the coupling is taken to add to the polaron's mass as α = 0.41 would in a round band. By direction and band, the masses run from about 1.0 to 3.5 or more, so one mass stands for them only roughly.", "Holes, at the zone-boundary point k = (0, 0.5, 0.5): the conductivity mass is 1.4, and α uses ⟨√m⟩² = 1.6, over 2 bands. Summed over the polar modes, α is 0.31, and with a mean phonon of 57 meV the length √(ħ/2mω) is 6.5 Å. The polaron is bound by 17.9 meV, and its mass is 1.5. With the band's anisotropy, the coupling is taken to add to the polaron's mass as α = 0.36 would in a round band. By direction and band, the masses run from about 0.61 to 4.6 or more, so one mass stands for them only roughly. None of these numbers for the holes counts as a value, since in r²SCAN another valley at the zone-boundary point k = (0.5, 0, 0), or a flat stretch of the band, lies within 0.05 eV of their edge, and the model leaves that out.", "With so narrow a calculated gap, ε∞ and a light band's mass can be far off, and the polarons' values with them.", "The remaining notes are on the crystal's structure and ground state.", "The crystal lies 37 meV per atom above another structure of this formula, one from our own calculations in space group P2_1/c too but with its atoms arranged differently.", "At its size, the gap in r²SCAN is typically 20 to 40% too narrow, by our tests, and can be under half the real one."]}, "run_times": {"this_property": ["r²SCAN DFPT Γ-point phonons, permittivity and Born charges with their ground state (12 atoms, 150 k-points, further k-points of its own for the field's response): 37 s on 16 vCPUs (AMD EPYC).", "r²SCAN single point with band energies, 2 runs (12 atoms, 150 k-points, bands at 105 k-points): 6 to 9 s each on 16 vCPUs (AMD EPYC).", "r²SCAN single point with band energies, 3 runs (12 atoms, 150 k-points): from 12 s (bands at 20 k-points) to 14 s (bands at 25 k-points) on 4 vCPUs (AMD EPYC), summing to 38 s.", "Together these used 16 vCPU-minutes."]}}